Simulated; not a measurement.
{"formula": "LaMnCuC", "space_group": "P4/nmm", "property": "magnetic moments under pressure", "method": {"name": "r²SCAN, from cells of slightly less and more volume with the shape and atoms relaxed, at 0 K", "program": "dft", "known_error": "In our tests of r²SCAN on three strongly magnetic metals, the net moment's fall with pressure was within 12% of the measured one in two of them, but three times too small in YFe₂, and in 29 crystals whose d ln m/d ln V was 1 or more, another meta-GGA found no magnetic order in half, and typically differed by a factor of two in the rest."}, "notes": ["The remaining notes are on the crystal's structure and ground state.", "r²SCAN can give a metal moments that are too large, or that the real one lacks, and can choose the wrong order."], "values": {"log_moment_slope_with_log_volume": 1.39, "hydrostatic_bulk_modulus_GPa": 93.7}, "structure": {"origin_choice": 2, "cell": {"a": 3.45, "c": 10.577}, "sites": [["La", "2c", 0.25, 0.25, 0.2491], ["Mn", "2a", 0.75, 0.25, 0], ["Cu", "2b", 0.75, 0.25, 0.5], ["C", "2c", 0.25, 0.25, 0.8864]], "relaxed_in": "r²SCAN", "starting_structure": "a calculated one from the Alexandria database"}, "ground_state": {"method": "r²SCAN", "program": "dft", "energy_above_hull_meV_per_atom": 148, "magnetic_order": "antiferromagnetic"}, "notes_on_the_results": {"notes": ["With 2% less and more volume (steps of 0.02 in ln V), and the shape and atoms relaxed, in the same magnetic order, the pressure changes by +1.96 and −1.79 GPa, which is a bulk modulus of 93.7 GPa. Each 1% of volume changes a by 0.32% and c by 0.35%.", "The integral of the spin density's size, which is 0.78 μB per atom, changes by −2.84% when squeezed and by +2.74% when stretched, so d ln m/d ln V is 1.39."]}, "run_times": {"this_property": ["r²SCAN relaxation in a fixed cell, 5 runs (8 atoms, 726 k-points, spin-polarised): from 19 s (2 steps) to 45 s (4 steps) on 16 vCPUs (Intel Xeon), summing to 2.8 min."]}}